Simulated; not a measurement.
{"formula": "BiIn2SbO8", "space_group": "Cmmm", "property": "large polarons", "method": {"name": "r²SCAN, by Fröhlich's model and Feynman's solution of it, from the band masses, the Born charges and the vibrations at Γ", "program": "dft", "known_error": "In our tests on six simple semiconductors and halides, the electrons' coupling lay within 20% of the value that follows from measurements in five (listed by Devreese, arXiv:cond-mat/0004497) and was half of it in CuCl (whose measured phonon we took from memory), and holes, edges of d or f bands and compounds of Pb, Bi or Po weren't tested."}, "notes": ["Spin–orbit coupling is left out. Where an edge is made of the levels of Bi or In or Sb, other than s levels, it can change that carrier's mass severalfold, and the other values change with the mass.", "Masses are in electron masses, at the polar phonons' energy from each band edge, and α is the Fröhlich coupling. The model leaves out short-range forces, which can trap a carrier whatever its α.", "The remaining notes are on the crystal's structure and ground state.", "The gap of an oxide of Zn, Cd, In or tetravalent Sn in r²SCAN is often half the real one."], "caution": "Some of these results are doubtful; see the notes after them.", "values": {"electron_frohlich_coupling": 0.791, "electron_polaron_binding_meV": 46, "electron_polaron_mass_m_e": 0.2, "hole_frohlich_coupling": 2.5, "hole_polaron_binding_meV": 149, "hole_polaron_mass_m_e": 2.8, "mean_longitudinal_polar_phonon_meV": 58}, "structure": {"cell": {"a": 6.72, "b": 6.997, "c": 6.54}, "sites": [["Bi", "2a", 0, 0, 0], ["In", "4l", 0, 0.5, 0.2563], ["Sb", "2d", 0, 0, 0.5], ["O", "4g", 0.3039, 0, 0], ["O", "4h", 0.2911, 0, 0.5], ["O", "8n", 0, 0.1865, 0.2625]], "relaxed_in": "r²SCAN", "starting_structure": "a calculated one from the Alexandria database"}, "ground_state": {"method": "r²SCAN", "program": "dft", "energy_above_hull_meV_per_atom": 31, "magnetic_order": "none"}, "notes_on_the_results": {"notes": ["ε∞ is 5.13 and ε₀ is 13.4, and 1/ε∞ − 1/ε₀, as a mean over directions, is 0.120. The longitudinal polar modes that screen most lie between 28 and 89 meV. One mean stands for them only roughly.", "Electrons, at Γ: the conductivity mass is 0.17, and α uses ⟨√m⟩² = 0.17. Summed over the polar modes, α is 0.79, and with a mean phonon of 57 meV the length √(ħ/2mω) is 19.7 Å. The polaron is bound by 45.9 meV, and its mass is 0.20.", "Holes, at Γ: the conductivity mass is 1.7, and α uses ⟨√m⟩² = 1.7. Summed over the polar modes, α is 2.50, and with a mean phonon of 58 meV the length √(ħ/2mω) is 6.2 Å. The polaron is bound by 149 meV, and its mass is 2.8.", "With so narrow a calculated gap, ε∞ and a light band's mass can be far off, and the polarons' values with them."]}, "run_times": {"this_property": ["r²SCAN DFPT Γ-point phonons, permittivity and Born charges with their ground state (12 atoms, 256 k-points, further k-points of its own for the field's response): 82 s on 16 vCPUs (AMD EPYC).", "r²SCAN single point with band energies (12 atoms, 150 k-points, bands at 56 k-points): 32 s on 4 vCPUs (Intel Xeon).", "Together these used 24 vCPU-minutes."]}}